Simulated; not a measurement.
{"formula": "RbPaV2O8", "space_group": "P-3m1", "property": "effective masses", "method": {"name": "r²SCAN without spin–orbit coupling or phonons, as the bare bands' conductivity masses, averaged over each edge's carriers at 300 K", "program": "The DFT code and BoltzTraP2 26.3.1", "known_error": "We have no test on f bands, whose masses depend strongly on the functional."}, "notes": ["A carrier's mass is the harmonic mean over directions.", "The distance to the next band is the least at one k-point, among the states within 0.1 eV of the edge.", "In reality an actinide's 5f bands are much changed by spin–orbit coupling and by correlation, which are left out, so the figures for any edge that is made of them are only a rough guide.", "The remaining notes are on the crystal's structure and ground state.", "Few compounds of Pa have been made, so a missing competing phase is likelier than usual.", "Where empty 5f levels set the gap, that in r²SCAN can be far narrower than a hybrid functional's, and we haven't tested it against measurement."], "caution": "Some of these results are doubtful; see the notes after them.", "structure": {"cell": {"a": 5.827, "c": 7.821}, "sites": [["Rb", "1a", 0, 0, 0], ["Pa", "1b", 0, 0, 0.5], ["V", "2d", "1/3", "2/3", 0.2581], ["O", "2d", "1/3", "2/3", 0.0524], ["O", "6i", 0.1698, 0.8302, 0.3319]], "relaxed_in": "r²SCAN", "starting_structure": "a calculated one from the Alexandria database"}, "values": {"electron_mass_mₑ": 2.2, "electron_masses_by_direction_mₑ": {"in the ab plane": 1.5, "along c": 17}, "electron_density_of_states_mass_mₑ": 4.2, "effective_density_of_conduction_states_at_300_K_per_cm3": 2.2e+20, "conduction_bottom_at": "A", "distance_to_the_next_conduction_band_eV": 0.0, "hole_mass_mₑ": 2.6, "hole_masses_by_direction_mₑ": {"in the ab plane": 2.3, "along c": 3.7}, "hole_density_of_states_mass_mₑ": 8.3, "effective_density_of_valence_states_at_300_K_per_cm3": 6e+20, "valence_top_at": "M", "distance_to_the_next_valence_band_eV": 0.0}, "ground_state": {"method": "r²SCAN", "program": "dft", "energy_above_hull_meV_per_atom": 0, "magnetic_order": "none"}, "notes_on_the_results": {"notes": ["Two bands meet at the conduction bottom, to within 5 meV.", "With spin–orbit coupling the valence top is at Γ, so the holes' masses may differ from these."]}, "run_times": {"this_property": ["r²SCAN single point with band energies (12 atoms, 48 k-points, bands at 38 k-points): 16 s on 4 vCPUs (Intel Xeon).", "r²SCAN single point with band energies, 4 runs (12 atoms, 48 k-points): from 7 s (bands at 260 k-points) to 8 s (bands at 320 k-points) on 16 vCPUs, summing to 30 s.", "BoltzTraP2, band interpolation and Boltzmann transport (12 atoms, 10 bands, 491 irreducible k-points): 8 s on 4 vCPUs (AMD EPYC).", "Together these used 9.6 vCPU-minutes."]}}